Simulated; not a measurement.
{"material": "amorphous SiO₂/largely crystalline HfO₂ with an oxide layer of 75% Ga and 25% Sn", "family": "dipole layers between amorphous silica and largely crystalline hafnia", "design": {"dopant": "Ga", "codopant": "Sn", "share": 25}, "added_cations_1e14_per_cm2": {"Ga": 5.44, "Sn": 1.81}, "method": "Learned potentials made this structure. NEP89 quenched the two films, and PET-MAD relaxed them, and then, with every mass set to 25 u, melted the middle of the stack at 5000 K, held it at 3200 K for 4.5 ps, cooled it to 1400 K in 9 ps and then to 100 K, and relaxed it. r²SCAN at 500 eV (PAW, Γ point, dipole correction) then relaxed it for up to 12 steps, towards 0.12 eV/Å. Atoms tagged 0 stayed where the potentials put them, and those tagged 2 moved as one body. The undoped stacks' and crystalline oxides' values were calculated beforehand in the DFT code, with the same PAW files. A threshold shift is the vacuum step of a blank, which is the same stack with a layer of HfO₂, less this stack's.", "check_against_measurements": "This method missed its check: for six elements, differences between mean shifts were 0.32 V off, where 0.25 was allowed and predicting no change gives 0.44. That supports a large change's direction, and not its size. The other quantities are unchecked. No measured shift was compared for Ga. No measured shift was compared for Sn.", "limits": "There is no silicon channel, gate metal or fixed charge, and the layer was put at the interface by hand. The potentials have no explicit long-range electrostatics. PET-MAD's energies favour large dipoles more than r²SCAN's do, so it probably exaggerates differences between layers. The slab's free faces can set its gap. The melt's height is fixed by an assumed volume for each oxide, which the added thickness mostly repeats.", "note": "This is one small glass. Its step scatters from glass to glass by 0.6 to 1.2 V, depending on the layer, so only the mean of many is a prediction. A state's shares are as the DFT code divides it among the atoms, and another division would give other shares.", "zero_of_the_shifts": "The blank only adds HfO₂ to HfO₂, which should shift nothing, yet its vacuum step lies 0.26 ± 0.05 V from that of the stack with no layer, for an unknown cause. So the zero of these shifts is unsure by about that much, and those from the blank were mostly more negative than the measured ones.", "threshold_shift_of_all_cells_V": {"mean": 0.078, "standard_error": 0.067, "cells": 119, "mean_from_the_stack_with_no_layer": 0.344}, "r2SCAN": {"vacuum_step_hafnia_less_silica_eV": -1.888, "slab_gap_eV": 3.66, "highest_filled_state_shares": {"O": 0.95, "Si": 0.0, "Hf": 0.02, "Sn": 0.0, "Ga": 0.02}, "lowest_empty_state_shares": {"O": 0.56, "Si": 0.01, "Hf": 0.12, "Sn": 0.22, "Ga": 0.07}, "threshold_shift_V": 0.473, "largest_force_left_eV_per_angstrom": 0.109, "dopants": {"Ga": {"effective_coordination_number": 4.23, "oxygen_bond_angstrom": 1.88, "share_of_its_oxygens_on_Si": 0.15, "share_of_its_oxygens_on_Hf": 0.7}, "Sn": {"effective_coordination_number": 5.4, "oxygen_bond_angstrom": 2.052, "share_of_its_oxygens_on_Si": 0.22, "share_of_its_oxygens_on_Hf": 0.67}}, "Si_O_Si_bridges": 44, "oxygens_on_one_Si": 8, "O_O_bonds": 0}, "structure_from_the_learned_potentials": {"cell_angstrom": [10.5, 10.5, 29.0], "elements": "O O O O O Si Si O Si Si Si O Si Si O O O Si O Si Si O O Si Si Si O O O O O Si O O O O O O O O Si O O O Si O O O O O O O O Si O O O Si Si O Si Si Si O Si O Si O O O O O Hf O O O Hf O Hf O O O O O O O Hf O O O Hf Hf O O O O Hf O O O O O O Hf Hf O Hf O Hf O O Hf O O Hf Hf O O Hf O Hf O Hf O Hf O Hf O O Hf O Hf O O Hf O O O O O O O Hf Hf O O Sn O O Ga O O O O O O Ga Ga Sn O Ga Ga O O Ga", "tags": "101011000000111100101101001100010011001110100001010111001011010010110110211222221212112212212221212111111112222111222112211211122212121221211211111111111111111111111", "positions_angstrom": [[0.537, 7.135, 11.118], [6.463, 9.793, 5.366], [8.652, 7.683, 11.164], [7.145, 3.904, 5.747], [6.622, 4.785, 12.6], [9.159, 0.927, 9.09], [5.062, 9.721, 6.204], [4.737, 3.018, 6.29], [2.286, 0.317, 6.284], [1.471, 7.931, 7.553], [6.609, 5.971, 8.64], [3.157, 4.156, 8.02], [2.994, 6.213, 11.501], [9.638, 6.368, 11.311], [1.335, 8.388, 9.112], [4.521, 5.861, 11.72], [5.326, 6.929, 8.265], [5.747, 4.28, 6.482], [2.972, 7.798, 11.123], [3.699, 2.698, 7.48], [1.511, 8.352, 10.705], [5.164, 3.415, 10.917], [3.79, 0.089, 5.648], [5.892, 3.367, 12.376], [8.681, 3.822, 6.315], [6.807, 9.943, 8.634], [9.324, 10.056, 10.027], [7.512, 10.11, 11.955], [4.597, 8.189, 6.095], [6.177, 4.528, 8.033], [0.676, 4.201, 8.659], [4.3, 2.216, 10.271], [8.748, 3.639, 7.935], [8.982, 10.395, 5.427], [2.22, 5.824, 12.836], [6.7, 6.026, 10.262], [1.889, 9.407, 6.996], [8.011, 6.479, 7.919], [9.621, 2.307, 9.86], [7.513, 0.904, 8.93], [2.192, 4.098, 9.338], [4.516, 2.015, 8.699], [4.774, 2.868, 13.47], [9.978, 0.842, 7.643], [9.97, 1.032, 6.028], [5.452, 10.163, 7.744], [8.366, 7.775, 5.604], [2.701, 2.772, 10.252], [2.732, 6.909, 7.301], [0.064, 0.925, 13.324], [0.962, 0.732, 5.42], [5.596, 0.008, 13.51], [4.962, 0.877, 11.065], [1.088, 10.173, 13.147], [9.45, 2.54, 5.668], [2.49, 1.681, 7.158], [6.348, 7.479, 12.628], [7.912, 9.303, 5.945], [8.16, 9.161, 10.8], [6.8, 8.98, 9.894], [9.066, 6.73, 6.659], [6.092, 6.132, 11.791], [4.341, 6.862, 6.955], [4.889, 5.607, 6.05], [6.251, 0.635, 12.124], [9.337, 5.275, 5.977], [9.699, 3.839, 9.244], [0.536, 8.809, 13.891], [0.046, 7.358, 6.989], [2.421, 5.396, 10.224], [9.374, 5.085, 10.281], [7.828, 9.237, 7.579], [9.576, 9.387, 22.094], [0.799, 7.746, 18.126], [9.255, 5.912, 19.893], [0.189, 0.637, 21.814], [6.908, 7.637, 23.184], [5.756, 2.387, 23.624], [4.317, 2.385, 22.104], [2.948, 9.378, 23.566], [9.299, 9.189, 19.876], [0.504, 5.887, 23.63], [2.9, 2.534, 15.544], [5.757, 5.89, 23.624], [4.696, 8.616, 15.166], [0.148, 1.871, 16.292], [6.909, 4.138, 23.19], [2.947, 5.882, 23.578], [3.984, 9.26, 19.965], [0.19, 4.135, 21.817], [9.574, 2.387, 22.096], [2.44, 7.711, 19.4], [2.911, 0.635, 21.619], [5.437, 4.135, 21.808], [2.948, 2.378, 23.583], [4.079, 2.477, 19.961], [9.575, 5.887, 22.093], [5.473, 1.863, 16.139], [0.505, 2.384, 23.634], [3.551, 7.405, 17.805], [7.739, 8.583, 15.017], [4.393, 0.521, 18.196], [9.721, 0.7, 18.412], [5.28, 2.465, 18.019], [10.307, 6.016, 18.109], [6.684, 5.875, 19.773], [4.365, 1.371, 14.646], [5.438, 7.633, 21.798], [4.32, 5.883, 22.103], [2.914, 7.623, 21.618], [8.196, 2.391, 23.562], [7.711, 7.613, 19.601], [6.837, 2.163, 19.286], [3.978, 5.812, 19.892], [1.657, 7.632, 23.203], [1.655, 4.132, 23.21], [8.164, 4.137, 21.605], [2.384, 0.452, 13.969], [5.197, 5.915, 18.25], [8.164, 0.641, 21.605], [6.905, 0.638, 23.187], [9.165, 4.18, 17.93], [2.932, 0.68, 19.565], [8.196, 9.388, 23.554], [2.555, 4.182, 19.517], [9.269, 2.55, 19.978], [8.047, 0.526, 19.504], [2.912, 4.125, 21.626], [0.506, 9.385, 23.631], [4.321, 9.383, 22.096], [1.242, 4.39, 17.595], [1.657, 0.633, 23.205], [9.65, 9.439, 16.587], [0.192, 7.638, 21.809], [7.83, 4.124, 19.461], [5.757, 9.387, 23.617], [8.196, 5.891, 23.556], [1.607, 9.752, 19.176], [8.166, 7.635, 21.602], [6.745, 9.434, 20.073], [6.348, 4.23, 17.974], [5.435, 0.637, 21.802], [10.421, 2.567, 18.126], [1.038, 2.087, 14.647], [1.611, 2.301, 19.239], [6.09, 7.801, 18.089], [2.753, 4.488, 16.12], [10.07, 6.629, 15.578], [2.231, 6.362, 15.487], [3.79, 7.281, 15.905], [1.334, 9.724, 11.586], [1.414, 5.869, 19.622], [3.78, 3.971, 17.908], [9.656, 5.809, 12.817], [1.076, 4.086, 14.665], [6.926, 2.097, 12.346], [5.463, 9.507, 18.689], [9.732, 8.378, 15.103], [0.709, 5.962, 14.07], [4.585, 5.602, 16.192], [7.832, 8.856, 16.852], [10.449, 9.441, 18.312], [8.614, 7.338, 17.816], [7.075, 10.259, 17.746], [6.125, 8.617, 14.025]]}, "structure_after_r2SCAN": {"cell_angstrom": [10.5, 10.5, 29.0], "elements": "O O O O O Si Si O Si Si Si O Si Si O O O Si O Si Si O O Si Si Si O O O O O Si O O O O O O O O Si O O O Si O O O O O O O O Si O O O Si Si O Si Si Si O Si O Si O O O O O Hf O O O Hf O Hf O O O O O O O Hf O O O Hf Hf O O O O Hf O O O O O O Hf Hf O Hf O Hf O O Hf O O Hf Hf O O Hf O Hf O Hf O Hf O Hf O O Hf O Hf O O Hf O O O O O O O Hf Hf O O Sn O O Ga O O O O O O Ga Ga Sn O Ga Ga O O Ga", "tags": "101011000000111100101101001100010011001110100001010111001011010010110110211222221212112212212221212111111112222111222112211211122212121221211211111111111111111111111", "positions_angstrom": [[0.496, 7.006, 11.039], [6.463, 9.793, 5.366], [8.629, 7.686, 11.119], [7.145, 3.904, 5.747], [6.537, 4.691, 12.622], [9.151, 0.923, 9.085], [5.062, 9.721, 6.204], [4.737, 3.018, 6.29], [2.286, 0.317, 6.284], [1.471, 7.931, 7.553], [6.609, 5.971, 8.64], [3.157, 4.156, 8.02], [2.928, 6.132, 11.548], [9.555, 6.338, 11.234], [1.326, 8.37, 9.106], [4.444, 5.741, 11.774], [5.326, 6.929, 8.265], [5.747, 4.28, 6.482], [2.924, 7.709, 11.14], [3.699, 2.698, 7.48], [1.468, 8.243, 10.688], [5.133, 3.345, 10.918], [3.79, 0.089, 5.648], [5.778, 3.281, 12.412], [8.681, 3.822, 6.315], [6.807, 9.943, 8.634], [9.288, 10.063, 10.036], [7.447, 10.068, 11.972], [4.597, 8.189, 6.095], [6.177, 4.528, 8.033], [0.676, 4.201, 8.659], [4.261, 2.164, 10.261], [8.748, 3.639, 7.935], [8.982, 10.395, 5.427], [2.127, 5.806, 12.888], [6.663, 5.955, 10.267], [1.889, 9.407, 6.996], [8.011, 6.479, 7.919], [9.632, 2.294, 9.858], [7.506, 0.91, 8.916], [2.182, 4.055, 9.329], [4.516, 2.015, 8.699], [4.595, 2.763, 13.429], [9.978, 0.842, 7.643], [9.97, 1.032, 6.028], [5.452, 10.163, 7.744], [8.366, 7.775, 5.604], [2.662, 2.705, 10.224], [2.732, 6.909, 7.301], [-0.176, 0.68, 13.257], [0.962, 0.732, 5.42], [5.405, -0.137, 13.445], [4.9, 0.812, 11.039], [0.874, 9.95, 13.138], [9.45, 2.54, 5.668], [2.49, 1.681, 7.158], [6.26, 7.414, 12.526], [7.912, 9.303, 5.945], [8.123, 9.164, 10.798], [6.77, 8.979, 9.887], [9.066, 6.73, 6.659], [6.016, 6.021, 11.777], [4.341, 6.862, 6.955], [4.889, 5.607, 6.05], [6.154, 0.548, 12.132], [9.337, 5.275, 5.977], [9.699, 3.816, 9.227], [0.291, 8.575, 13.852], [0.046, 7.358, 6.989], [2.385, 5.308, 10.272], [9.306, 5.055, 10.227], [7.828, 9.237, 7.579], [9.146, 9.146, 21.937], [0.406, 7.53, 18.01], [8.844, 5.679, 19.725], [-0.241, 0.396, 21.658], [6.478, 7.396, 23.028], [5.326, 2.146, 23.467], [3.887, 2.144, 21.948], [2.518, 9.138, 23.41], [8.9, 8.967, 19.72], [0.074, 5.647, 23.473], [2.628, 2.364, 15.4], [5.327, 5.65, 23.467], [4.41, 8.407, 15.032], [-0.097, 1.659, 16.157], [6.478, 3.897, 23.033], [2.517, 5.641, 23.421], [3.585, 9.035, 19.815], [-0.24, 3.895, 21.661], [9.143, 2.147, 21.94], [2.042, 7.479, 19.256], [2.481, 0.395, 21.462], [5.007, 3.894, 21.651], [2.518, 2.137, 23.426], [3.679, 2.237, 19.806], [9.145, 5.647, 21.936], [5.177, 1.631, 16.052], [0.074, 2.144, 23.477], [3.186, 7.175, 17.682], [7.45, 8.368, 14.902], [4.0, 0.288, 18.036], [9.336, 0.487, 18.258], [4.901, 2.247, 17.912], [9.92, 5.8, 17.903], [6.281, 5.655, 19.63], [4.11, 1.223, 14.531], [5.008, 7.393, 21.642], [3.889, 5.642, 21.947], [2.484, 7.382, 21.462], [7.765, 2.15, 23.405], [7.31, 7.39, 19.446], [6.439, 1.937, 19.167], [3.577, 5.568, 19.75], [1.226, 7.392, 23.047], [1.225, 3.891, 23.053], [7.734, 3.896, 21.448], [2.148, 0.246, 13.943], [4.822, 5.688, 18.124], [7.734, 0.4, 21.448], [6.475, 0.397, 23.031], [8.794, 3.947, 17.772], [2.537, 0.453, 19.411], [7.765, 9.147, 23.398], [2.156, 3.968, 19.367], [8.869, 2.322, 19.824], [7.65, 0.305, 19.345], [2.482, 3.884, 21.469], [0.075, 9.144, 23.474], [3.891, 9.143, 21.939], [0.883, 4.172, 17.432], [1.227, 0.392, 23.049], [9.319, 9.222, 16.464], [-0.238, 7.397, 21.653], [7.46, 3.912, 19.301], [5.327, 9.146, 23.461], [7.766, 5.65, 23.4], [1.213, 9.531, 19.051], [7.736, 7.394, 21.446], [6.345, 9.211, 19.922], [5.974, 3.999, 17.841], [5.005, 0.396, 21.646], [10.047, 2.338, 17.972], [0.768, 1.915, 14.517], [1.221, 2.075, 19.09], [5.7, 7.579, 17.942], [2.426, 4.301, 15.996], [9.762, 6.396, 15.509], [1.88, 6.21, 15.499], [3.49, 7.086, 15.78], [1.21, 9.57, 11.592], [1.011, 5.634, 19.464], [3.412, 3.765, 17.771], [9.493, 5.778, 12.738], [0.827, 3.93, 14.5], [6.805, 2.005, 12.439], [5.07, 9.28, 18.532], [9.409, 8.139, 15.005], [0.503, 5.853, 14.003], [4.257, 5.393, 16.042], [7.501, 8.654, 16.723], [10.076, 9.231, 18.184], [8.218, 7.112, 17.658], [6.7, 10.039, 17.598], [5.854, 8.476, 13.922]]}, "run_times": ["melt and quench of 2 cells with the learned potential PET-MAD, 64 runs (165 atoms): 4,170 to 7,216 s each on 4 vCPUs (AMD EPYC).", "r²SCAN relaxation, 128 runs (165 atoms): 129 to 1,462 s each on 16 vCPUs (AMD EPYC, Intel Xeon).", "HSE06 single point, 4 runs (165 atoms): 573 to 1,313 s each on 16 vCPUs (AMD EPYC, Intel Xeon)."]}